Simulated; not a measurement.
{"formula": "Co2Cu", "space_group": "P-3m1", "property": "Bader charges", "method": {"name": "r²SCAN, with Bader's analysis of the density", "program": "our DFT code", "known_error": "In our tests on over 100 crystals, our DFT code's and VASP's mean charges of an element differed by 0.01 e in the median, and by about 0.3 e at most, in perchlorates, where our DFT code's match a calculation with all the electrons."}, "notes": ["A Bader charge is not an oxidation state: in a salt it's usually smaller, and in an alloy it also counts how the atoms share the space.", "Our own script averages the atoms' charges, and gives any maximum of the density on a bond between two like atoms of a non-metal or metalloid to those atoms.", "Electrons between the atoms, as in an electride, count as an atom's unless the density has a maximum there.", "The remaining notes are on the crystal's structure and ground state.", "r²SCAN puts the magnetic metals Cr, Fe and Co too low in energy beside many of their compounds, so one that has been made can seem unstable, most of all where that element is among its competing phases.", "r²SCAN can give a metal moments that are too large, or that the real one lacks, and can choose the wrong order."], "values": {"mean_charges_e": {"Co": 0.03, "Cu": -0.05}, "mean_basin_volumes_Å3": {"Co": 10.9, "Cu": 11.2}}, "structure": {"cell": {"a": 2.482, "c": 6.177}, "sites": [["Co", "2d", "1/3", "2/3", 0.3419], ["Cu", "1a", 0, 0, 0]], "relaxed_in": "r²SCAN", "starting_structure": "a calculated one from the Alexandria database"}, "ground_state": {"method": "r²SCAN", "program": "our DFT code", "energy_above_hull_meV_per_atom": 90, "magnetic_order": "ferromagnetic"}, "run_times": {"this_property": ["Our DFT code, r²SCAN single point with Bader charges (3 atoms, 7,056 k-points, spin-polarised): 61 s on 4 vCPUs (AMD EPYC)."]}}